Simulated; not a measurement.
{"formula": "Co2FeGa", "space_group": "Fm-3m", "property": "surface energy and work function", "of": {"face": "(1 0 0)", "terminations": ["2 Co, with FeGa at 1.42 Å beneath it as cut", "FeGa, with 2 Co at 1.42 Å beneath it as cut"]}, "method": {"name": "r²SCAN on a slab", "program": "dft", "known_error": "In our r²SCAN tests on four faces of Fe and Ni, work functions were 0.25 to 1.0 eV too low, and Fe's mean surface energy matched measurement; other magnets' are untested."}, "notes": ["The slab was started in the crystal's magnetic order, and no other was tried at the face.", "The surface stress is rough: in our test on one face of a metal, it went from 0.8 to 1.9 N/m with the mesh and the thickness.", "The moments are sizes, for each element's outermost atoms, however deep those lie. Each is within a sphere whose radius is about 0.4 of its atom's shortest bond, so a change in that bond at the face changes the value by that alone.", "The cut breaks 24.9 Co–Fe (2.46 Å), 24.9 Co–Ga (2.46 Å), 12.4 Co–Co (2.84 Å) and 12.4 Fe–Ga (2.84 Å) bonds per nm², for the two new faces together.", "The slab's two sides differ, so its energy and stress are their means, and any pair of numbers is in the order of the terminations.", "The slab is bare and stoichiometric. A learned potential (PET-OMat) chose its cut and starting positions, from which r²SCAN relaxed it, with its middle held. A reconstruction may have been missed, and no other thickness was tried.", "The remaining notes are on the crystal's structure and ground state.", "r²SCAN can give a metal moments that are too large, or that the real one lacks, and can choose the wrong order."], "values": {"mean_surface_energy_J_per_m2": 2.48, "work_function_eV": [4.16, 3.93], "mean_tensile_surface_stress_averaged_over_directions_N_per_m": 2.9, "outer_atoms_move_out_from_slab_middle_A": [{"Co": 0.1}, {"Ga": 0.04, "Fe": -0.06}], "moment_within_spheres_of_topmost_atoms_μB": [{"Co": 1.92, "Fe": 3.04}, {"Co": 1.59, "Fe": 3.15}], "their_moment_within_spheres_in_the_crystal_μB": [{"Co": 1.32, "Fe": 2.95}, {"Co": 1.32, "Fe": 2.95}]}, "structure": {"cell": {"a": 5.671}, "sites": [["Co", "8c", 0.25, 0.25, 0.25], ["Fe", "4a", 0, 0, 0], ["Ga", "4b", 0.5, 0.5, 0.5]], "relaxed_in": "r²SCAN", "starting_structure": "a measured one from the Crystallography Open Database", "slab": {"atoms": 16, "thickness_A": 11.3, "surface_cell": {"a": 4.01, "b": 4.01, "gamma": 90.0}}}, "ground_state": {"method": "r²SCAN", "program": "dft", "energy_above_hull_meV_per_atom": 0, "magnetic_order": "ferromagnetic"}, "notes_on_the_results": {"notes": ["Another cut of this face gives 2.77 J/m²."]}, "run_times": {"this_property": ["The learned potential PET-OMat, first guess at the structure, which DFT may not use (4 atoms): 11 s on 4 vCPUs (AMD EPYC).", "The learned potential PET-OMat, screening and relaxations of candidate slabs, 3 runs (at most 96 atoms): from 21 s (1 face) to 45 s (7 faces) on 16 vCPUs, summing to 97 s.", "r²SCAN relaxation in a fixed cell, 6 runs (spin-polarised, cell with vacuum): from 3.1 min (16 atoms, 81 k-points, 4 steps) to 23 min (32 atoms, 54 k-points, 6 steps) on 16 vCPUs, summing to 68 min.", "r²SCAN single point, 8 runs (spin-polarised): from 85 s (16 atoms, 196 k-points, cell with vacuum) to 20 min (32 atoms, 112 k-points, cell with vacuum) on 16 vCPUs (AMD EPYC), summing to 55 min.", "r²SCAN single point, 3 runs (4 atoms, spin-polarised): from 2.1 min (3,920 k-points) to 4.3 min (4,620 k-points) on 4 vCPUs (AMD EPYC), summing to 8.7 min.", "Together these used 34 vCPU-hours.", "These runs were for 6 cuts of its faces together."]}}